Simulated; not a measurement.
{"step": "N–H + H on an anion → bare N + H₂, in a cell of charge +1", "site": "a dangling bond on N, backed by three Ga", "place": "0.8 Å into the GaN from interface 2, the N face, (000-1), of GaN under SiO₂", "stack": "SiO₂ on the polar faces of GaN", "series": ["the step X–H + H on an anion → bare X + H₂, in a cell of charge +1 (X is the site's own atom), at the dangling bonds in a stack of SiO₂ on the polar faces of GaN"], "model": "The clean cell has 266 atoms and is 11.5 × 11.5 Å in the plane. It repeats 12 Å of GaN and 13 Å of amorphous SiO₂, with no vacuum. In the plane the GaN has r²SCAN's lattice constant (a = 3.184 Å). The film is one small, fully bonded network of about 2.3 g/cm³, which stands in for the glass. Interface 1 has 12 Ga–O bonds to the film. Interface 2 has seven N–Si and four N–Ga bonds to the film, with four Ga atoms in the film beside it. Both faces' bonding was chosen by counting electrons, to fill every bond and to offset the crystal's polarisation. The cell has one threefold Ga atom and three threefold O atoms. The cell is one of 48 networks that were annealed by switching bonds under a model of springs, with six H atoms on chosen sorts of site. The learned potential PET-MAD relaxed the lowest, and r²SCAN chose among eight for a low energy, a clean gap, a small field in the channel and a usual density. The cell was aged until 47 anneals and pushes with PET-MAD proposed nothing that r²SCAN put 0.01 eV lower. r²SCAN then relaxed its atoms and its period. A real interface has many local structures, and this is only one.", "method": "Plane-wave PAW DFT in our DFT code, with waves that fade out about a cutoff of 510 eV and end at 561, the one k-point (¼, ¼, ¼) and 0.01 eV of Gaussian smearing. A model of springs sketched routes for this step, with its possible partners and the sides from which they meet. PET-MAD and another learned potential followed those, and proposed 3 routes. The meta-GGA r²SCAN took a single point at each one's top, and relaxed the ends of each, with all atoms free in a fixed lattice. It ran a climbing-image nudged elastic band of five inner images on 2 of them, and the one with about the lowest top is given, with a preference for the named bonds and for low ends. The values in the screened hybrid HSE06 and the double range-separated hybrid HISS are single points on r²SCAN's structures. A charge's periodic images are removed by this study's own solution of Komsa and Pasquarello's model for layered dielectrics. A band edge is the bulk's in the same functional, lined up by the potential in its layer. Every functional's start, top and end were solved with a search for lower electronic states. This is one step at one site of one model, and another mechanism can be lower. The energies have no vibrations, tunnelling or temperature.", "known_errors": "Against 10 measured activation energies of H₂'s reaction with dangling bonds and of the H's loss, with zero-point terms, HSE06 was 0.35 eV off on average (16% of their size). That missed our marks, but beat predicting no change between like cases. The others' mean misses were: HISS 0.36 eV (17%), r²SCAN 0.39 eV (18%). At the Si and Ge of a channel, its barriers counted from H₂ in the gas were on average 0.33 eV too low (21%), and its energies to free an H atom 0.48 eV too high (18%). Some of the measured barriers count from H₂ dissolved in the oxide, which could move that first error by 0.1 eV (6%) either way. Those are all in Si, SiGe, SiC or SiO₂, and no other material's, passivant's or step's energy was checked. This stack's HSE06 barrier for holes from GaN into amorphous SiO₂, at its (0001) face, is 1.16 eV (53%) under the median of 4 laboratories' measurements, which span 1.4 eV. This stack's HSE06 barrier for holes from GaN into amorphous SiO₂, at its (000-1) face, is 1.60 eV (60%) under the median of 2 laboratories' measurements, which span 1.1 eV. This stack's HSE06 barrier for electrons from GaN into amorphous SiO₂, at its (0001) face, is 0.31 eV (11%) over one laboratory's measurement. This stack's HSE06 barrier for electrons from GaN into amorphous SiO₂, at its (000-1) face, is 1.10 eV (52%) over one laboratory's measurement. In 162 cases drawn at random, a wider search from another seed found a top over 0.1 eV lower in r²SCAN for 11, by up to 1.05 eV (65% of its barrier). In 124 cases, VASP's r²SCAN barrier on the same structures differed by 0.01 eV on average (0.9%). A site alone was relaxed once from the clean stack's structure, with no search for lower forms. ", "notes": ["The hybrids' values are single points on r²SCAN's path.", "In HSE06, HISS and r²SCAN the top has a hole in the stack's own bands, or on atoms further from the site. Its energy then may depend on this thin cell, so no barrier or reaction energy uses it.", "In HSE06, HISS and r²SCAN the end has a hole in the stack's own bands, or on atoms further from the site. Its energy then may depend on this thin cell, so no barrier or reaction energy uses it."], "conventions": "The reaction energy is the end's less the start's. Each is this route's own local minimum, with the reactants or the products side by side, and their lowest form can lie well under it. Atoms keep their numbers in the clean stack, but for added ones and the site's own H, which follow those, and z runs across the layers. Each near atom is given in one periodic image, so a bond may cross the cell's edge. An IAO charge is an atom's charge in our DFT code's intrinsic atomic orbitals. This thin cell's gap is wider than the bulk's, so it can hold a carrier on atoms that it would leave in a thick layer.", "bonds_in_r²SCAN": {"broken": ["N15–H267", "O164–H268"], "formed": ["H267–H268"]}, "eV over the neutral dangling bond alone, H₂ in the gas and a hole at the valence edge of GaN": {"start": {"HSE06": -4.92, "HISS": -5.33, "r²SCAN": -4.15}}, "paths": {"r²SCAN": {"note": "These energies are of the electronic state that the band followed. With the atoms unmoved, the search for lower states lowered the top by 0.49 eV and the end by 0.50 eV. Only the start, top and end were searched.", "distance_along_it_angstrom": [0.0, 0.8, 1.65, 2.4, 3.14, 4.09, 5.56], "uncorrected_energy_eV": [0.0, 0.1, 0.37, 2.79, 5.44, 5.62, 5.5], "lengths_angstrom": {"N15–H267": [1.03, 1.02, 1.03, 1.63, 2.18, 2.94, 3.63], "O164–H268": [0.98, 0.97, 0.97, 1.07, 1.78, 1.96, 2.25], "H267–H268": [3.26, 2.62, 1.94, 1.44, 0.82, 0.74, 0.73]}}}, "hydrogen's_vibrations_in_r²SCAN": {"moving_atoms_with_all_others_held": ["H267", "H268"], "harmonic_modes_per_cm": {"start": [572, 980, 1059, 1122, 3250, 3362], "top": ["216i", 436, 501, 583, 751, 4201], "end": [211, 377, 463, 493, 729, 4518]}, "zero_point_energy_to_add_eV": {"barrier": {"H": -0.24, "D": -0.17}, "reverse_barrier": {"H": -0.02, "D": -0.014}, "reaction_energy": {"H": -0.22, "D": -0.156}}}, "electrons_in_HSE06": {"gap of GaN, eV": 3.21, "start": {"iao_charges": {"H267": 0.32, "H268": 0.41, "N15": -0.83, "O164": -0.73}}, "top": {"iao_charges": {"H267": 0.02, "H268": -0.03, "N15": -0.56, "O164": -0.87}, "hirshfeld_spins": {"N15": -0.75}}, "end": {"iao_charges": {"H267": 0.03, "H268": -0.03, "N15": -0.57, "O164": -0.88}, "hirshfeld_spins": {"N15": -0.75}}}, "ends_in_r²SCAN": {"start": [{"atom": "H267", "bonds_angstrom": {"N15": 1.025}}, {"atom": "H268", "bonds_angstrom": {"O164": 0.982}}, {"atom": "N15", "bonds_angstrom": {"H267": 1.025, "Ga29": 1.933, "Ga22": 1.934, "Ga30": 1.956}, "bond_angles_degrees": [101.3, 106.9, 108.3, 110.3, 113.6, 115.3]}, {"atom": "O164", "bonds_angstrom": {"H268": 0.982, "Si179": 1.718, "Ga161": 2.03}, "bond_angles_degrees": [107.6, 111.8, 133.6]}], "end": [{"atom": "H267", "bonds_angstrom": {"H268": 0.733}}, {"atom": "H268", "bonds_angstrom": {"H267": 0.733}}, {"atom": "N15", "bonds_angstrom": {"Ga29": 1.894, "Ga30": 1.896, "Ga22": 1.898}, "bond_angles_degrees": [113.4, 119.4, 119.4]}, {"atom": "O164", "bonds_angstrom": {"Si179": 1.59, "Ga161": 1.817}, "bond_angles_degrees": [143.4]}]}, "near_atoms_in_r²SCAN_angstrom": {"start": {"H268": [1.1, -0.8, -0.77], "H267": [-0.17, 0.82, 1.75], "O164": [1.37, -0.9, 0.17], "O253": [-1.58, -1.78, -0.37], "O216": [1.86, 1.65, 0.62], "O166": [-1.35, 2.08, 0.6], "O240": [-1.79, 0.41, -1.74], "Si179": [2.62, 0.22, 0.58], "Si188": [-1.48, -1.17, -1.91], "O237": [0.07, -1.33, -2.42], "Ga161": [0.94, -2.79, 0.75], "N15": [-0.09, 0.67, 2.76], "Ga29": [-0.57, -1.15, 3.21], "Si208": [-2.83, 1.61, 1.02], "O212": [1.91, 1.92, -2.17], "O249": [3.49, 0.4, -0.77], "N3": [0.79, -2.41, 2.63], "O222": [-0.56, 2.53, -2.73], "Ga22": [1.69, 1.2, 3.27], "O210": [2.52, -0.5, -2.94], "N6": [2.97, -0.05, 2.35], "Si183": [3.13, 0.86, -2.3], "Si199": [1.24, -1.23, -3.6], "Ga30": [-1.35, 1.99, 3.45], "O162": [2.54, -3.46, 0.28], "N44": [-0.55, -1.13, 5.18], "N37": [1.7, 1.17, 5.22], "Ga60": [-0.06, 0.64, 5.9]}, "top, those over 0.1 Å from the start": {"H268": [0.0, 0.0, 0.0], "H267": [-0.41, 0.62, 0.03], "O164": [1.61, -1.08, 0.25], "O253": [-1.66, -1.82, -0.44], "O216": [1.95, 1.57, 0.69], "O240": [-1.95, 0.39, -1.78], "Si179": [2.65, 0.09, 0.55], "O237": [-0.08, -1.35, -2.58], "Ga161": [1.05, -2.74, 0.71], "N15": [-0.06, 0.65, 2.96], "N6": [3.04, -0.07, 2.42], "O162": [2.59, -3.67, 0.39]}, "end, those over 0.1 Å from the start": {"H268": [0.38, 0.44, -1.0], "H267": [-0.03, 0.93, -0.64], "O164": [1.49, -1.01, 0.32], "O216": [1.96, 1.6, 0.7], "O240": [-2.03, 0.38, -1.8], "Si179": [2.6, 0.1, 0.56], "Si188": [-1.59, -1.18, -1.95], "O237": [-0.13, -1.36, -2.62], "Ga161": [1.02, -2.72, 0.72], "N15": [-0.05, 0.65, 2.98], "O212": [1.98, 2.01, -2.15], "O210": [2.39, -0.45, -2.98], "N6": [3.04, -0.07, 2.42], "Si199": [1.14, -1.23, -3.64], "O162": [2.57, -3.62, 0.38]}}, "other_routes_in_r²SCAN": ["Its top lies 0.08 eV under the given one's, and in it O172–Si192 also breaks."], "run_times": ["r²SCAN relaxation in our DFT code (266 atoms): 59 s on 16 vCPUs (AMD EPYC).", "r²SCAN single point with a search for lower states in our DFT code, 5 runs (265 to 267 atoms): 203 to 1,309 s each on 16 vCPUs (AMD EPYC, AMD EPYC 9755, Intel Xeon).", "sketches of the reaction's routes from a model of springs: 5 s on 2 vCPUs (AMD EPYC).", "searches for saddles and their ends with a learned potential, and not DFT (267 atoms): 75 s on one shared H100.", "r²SCAN single point in our DFT code, 3 runs (267 atoms): 92 to 240 s each on 16 vCPUs (AMD EPYC, Intel Xeon).", "r²SCAN relaxation of a reaction's end in our DFT code, 8 runs (265 to 267 atoms): 95 to 707 s each on 16 vCPUs (AMD EPYC, AMD EPYC 9755, Intel Xeon).", "search of the reaction's routes with the learned potential PET-MAD (267 atoms): 1,306 s on 16 vCPUs (AMD EPYC).", "r²SCAN elastic band in our DFT code, 2 runs (267 atoms): 1,372 to 2,575 s each on 16 vCPUs (Intel Xeon, Intel Xeon 6975P-C).", "HSE06 single point with a search for lower states in our DFT code, 4 runs (265 to 267 atoms): 1,336 to 6,024 s each on 32 vCPUs (Intel Xeon).", "HSE06 single point with a search for lower states in our DFT code (266 atoms): 35 s on one H200.", "HISS single point with a search for lower states in our DFT code, 4 runs (265 to 267 atoms): 1,170 to 1,722 s each on 32 vCPUs (AMD EPYC, Intel Xeon).", "HISS single point with a search for lower states in our DFT code (266 atoms): 56 s on one H200.", "r²SCAN displacements of hydrogen in our DFT code, 3 runs (267 atoms): 777 to 1,321 s each on 16 vCPUs (AMD EPYC 9755, Intel Xeon)."]}